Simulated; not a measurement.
{"material": "PtSTe on PtS₂", "family": "stacked monolayers of transition-metal dichalcogenides", "design": {"first": "PtS2", "second": "PtSTe"}, "what": "The band offsets of one monolayer on another. The barrier for an electron is the second sheet's conduction edge less the first's, and for a hole the first's valence edge less the second's. Where a sheet's two faces are of different elements, the one named last faces the other sheet. A polar sheet's free structure may be given either way up. No sheet's stability was tested. Structures are Cartesian, in Å.", "method": "Each free sheet is relaxed in r²SCAN+rVV10 within its structure type, after a rough relaxation in PBEsol. Its band edges against the vacuum are HSE06's, with r²SCAN's shift by spin–orbit coupling. A slightly strained common cell, relaxed in r²SCAN+rVV10, adds the dipole that joining makes. It stands for a twisted or incommensurate stack, on which the spacing and binding depend. The sheets' mixing of states and screening of each other are left out, as are excitons, and an alloy is one ordered cell. All is in VASP, without spin polarisation.", "check_against_measurements": {"summary": "Five measured barriers for electrons, all between dichalcogenides of Mo, W or Pt, were missed by 0.07 eV on average, and the difference between two that share a sheet by 0.13 eV, against 0.29 for predicting no change. Three are differences of excitons' energies that neglect their binding, so are probably too small (Baranowski 2017, Catanzaro 2023, Zhao 2024), one is converted from a valence offset (Li 2021, with Goryca 2019's gaps), and the only one from tunnelling spectra was missed by 0.26 eV (Zhang 2025). No polar sheet, no sheet of Zr, Hf or Pd, and no gap or binding energy was checked.", "properties": {"barrier for electrons": {"bar": "missed, with only five measured junctions and four independent changes, where it asks for six of each (their error in a change was 0.13 eV, against 0.29 for predicting none)", "least_change_taken_as_resolved": "0.3 eV"}}, "failed": {"barrier for holes": "an error in a change of 1.12 eV, against a bar of 0.35 and 1.07 for predicting no change, mostly through three doubtful measurements among nine"}}, "caution": "Some of these results are doubtful; see the notes after them.", "first": {"name": "PtS2", "formula": "PtS2", "structure_type": "octahedra, like CdI₂", "edges_against_the_facing_vacuum_eV": {"r2SCAN": {"valence": -6.638, "conduction": -4.574}, "HSE06": {"valence": -7.033, "conduction": -4.344}, "HSE06_with_spin_orbit_shift": {"valence": -6.944, "conduction": -4.323}}, "edges_in_this_cell's_zone": ["0.49 Å⁻¹ from Γ", "0.46 Å⁻¹ from Γ"], "gap_eV": 2.621, "least_direct_gap_eV": 2.742, "vacuum_rise_from_far_to_facing_side_eV": -0.0, "before_relaxing": {"symbols": ["S", "Pt", "S"], "cell": [[3.4463, 0.0, 0.0], [-1.72315, 2.984583, 0.0], [0.0, 0.0, 16.719636]], "positions": [[-0.0, 1.989722, 7.0], [0.0, 0.0, 8.359818], [1.72315, 0.994861, 9.719636]]}, "relaxed": {"symbols": ["S", "Pt", "S"], "cell": [[3.526141, 0.0, 0.0], [-1.76307, 3.053728, 0.0], [0.0, 0.0, 16.491463]], "positions": [[-0.0, 2.035818, 7.0], [-0.0, 0.0, 8.245732], [1.76307, 1.017909, 9.491463]]}}, "second": {"name": "PtSTe", "formula": "PtTeS", "structure_type": "octahedra, like CdI₂", "edges_against_the_facing_vacuum_eV": {"r2SCAN": {"valence": -4.989, "conduction": -3.911}, "HSE06": {"valence": -5.158, "conduction": -3.717}, "HSE06_with_spin_orbit_shift": {"valence": -4.976, "conduction": -3.746}}, "edges_in_this_cell's_zone": ["Γ", "K"], "gap_eV": 1.23, "least_direct_gap_eV": 1.786, "vacuum_rise_from_far_to_facing_side_eV": -1.621, "before_relaxing": {"symbols": ["S", "Pt", "Te"], "cell": [[3.4463, 0.0, 0.0], [-1.72315, 2.984583, 0.0], [0.0, 0.0, 17.243592]], "positions": [[-0.0, 1.989722, 7.0], [0.0, 0.0, 8.359818], [1.72315, 0.994861, 10.243592]]}, "relaxed": {"symbols": ["S", "Pt", "Te"], "cell": [[3.755893, 0.0, 0.0], [-1.877947, 3.252699, 0.0], [0.0, 0.0, 16.6527]], "positions": [[-0.0, 2.168466, 7.0], [-0.0, 0.0, 8.208981], [1.877947, 1.084233, 9.6527]]}}, "alignment": "type II, with electrons in PtS₂ and holes in PtSTe, 0.97 eV apart", "barriers_from_first_into_second_eV": {"electron": 0.26, "hole": -1.65}, "stack": {"principal_strains": [[0.0118, 0.0118], [-0.0114, -0.0114]], "spacing_A": 3.547, "rigid_binding_meV_per_A2": 15.33, "rise_of_second_sheet_by_the_dipole_eV": -0.317, "before_relaxing": {"symbols": ["S", "Pt", "S", "S", "Pt", "S", "S", "Pt", "S", "S", "Pt", "S", "S", "Pt", "S", "S", "Pt", "S", "S", "Pt", "S", "S", "Pt", "S", "S", "Pt", "S", "S", "Pt", "S", "S", "Pt", "S", "S", "Pt", "S", "S", "Pt", "S", "S", "Pt", "Te", "S", "Pt", "Te", "S", "Pt", "Te", "S", "Pt", "Te", "S", "Pt", "Te", "S", "Pt", "Te", "S", "Pt", "Te", "S", "Pt", "Te", "S", "Pt", "Te", "S", "Pt", "Te", "S", "Pt", "Te", "S", "Pt", "Te"], "cell": [[12.863096, 0.0, 0.0], [6.431547, 11.13977, 0.0], [0.0, 0.0, 22.636163]], "positions": [[11.378892, 8.854689, 7.0], [9.894689, 10.282864, 8.245732], [9.399954, 8.283419, 9.491463], [14.842033, 7.997784, 7.0], [13.35783, 9.425959, 8.245732], [12.863096, 7.426514, 9.491463], [5.442078, 7.140879, 7.0], [16.820971, 8.569054, 8.245732], [16.326237, 6.569609, 9.491463], [8.90522, 6.283973, 7.0], [7.421016, 7.712148, 8.245732], [6.926282, 5.712703, 9.491463], [12.368361, 5.427068, 7.0], [10.884158, 6.855243, 8.245732], [10.389424, 4.855798, 9.491463], [2.968406, 4.570163, 7.0], [14.347299, 5.998338, 8.245732], [13.852565, 3.998892, 9.491463], [6.431548, 3.713257, 7.0], [4.947344, 5.141432, 8.245732], [4.45261, 3.141987, 9.491463], [9.894689, 2.856352, 7.0], [8.410486, 4.284527, 8.245732], [7.915751, 2.285082, 9.491463], [13.35783, 1.999447, 7.0], [11.873627, 3.427621, 8.245732], [11.378893, 1.428176, 9.491463], [3.957875, 1.142541, 7.0], [2.473672, 2.570716, 8.245732], [1.978938, 0.571271, 9.491463], [7.421017, 0.285636, 7.0], [5.936813, 1.713811, 8.245732], [11.873627, 10.854135, 9.491463], [17.315705, 10.5685, 7.0], [9.399955, 0.856905, 8.245732], [15.336768, 9.99723, 9.491463], [7.915751, 9.711595, 7.0], [0.0, 0.0, 8.245732], [5.936813, 9.140325, 9.491463], [15.316945, 7.596513, 15.636163], [16.388869, 9.453141, 14.427182], [14.24502, 9.453142, 12.983463], [12.101171, 5.739885, 15.636163], [13.173096, 7.596513, 14.427182], [11.029246, 7.596513, 12.983463], [12.101171, 2.026628, 15.636163], [13.173096, 3.883257, 14.427182], [11.029246, 3.883257, 12.983463], [8.885397, 7.596513, 15.636163], [9.957321, 9.453141, 14.427182], [7.813472, 9.453142, 12.983463], [8.885397, 3.883257, 15.636163], [9.957322, 5.739885, 14.427182], [7.813472, 5.739885, 12.983463], [8.885397, 0.17, 15.636163], [9.957322, 2.026628, 14.427182], [7.813472, 2.026629, 12.983463], [5.669623, 5.739885, 15.636163], [6.741548, 7.596513, 14.427182], [4.597698, 7.596513, 12.983463], [5.669623, 2.026628, 15.636163], [6.741548, 3.883257, 14.427182], [4.597698, 3.883257, 12.983463], [12.10117, 9.453142, 15.636163], [6.741548, 0.17, 14.427182], [4.597698, 0.17, 12.983463], [2.453849, 3.883257, 15.636163], [3.525774, 5.739885, 14.427182], [14.24502, 5.739885, 12.983463], [2.453849, 0.17, 15.636163], [3.525774, 2.026628, 14.427182], [1.381924, 2.026629, 12.983463], [5.669622, 9.453142, 15.636163], [0.31, 0.17, 14.427182], [11.029246, 0.17, 12.983463]]}, "relaxed": {"symbols": ["S", "Pt", "S", "S", "Pt", "S", "S", "Pt", "S", "S", "Pt", "S", "S", "Pt", "S", "S", "Pt", "S", "S", "Pt", "S", "S", "Pt", "S", "S", "Pt", "S", "S", "Pt", "S", "S", "Pt", "S", "S", "Pt", "S", "S", "Pt", "S", "S", "Pt", "Te", "S", "Pt", "Te", "S", "Pt", "Te", "S", "Pt", "Te", "S", "Pt", "Te", "S", "Pt", "Te", "S", "Pt", "Te", "S", "Pt", "Te", "S", "Pt", "Te", "S", "Pt", "Te", "S", "Pt", "Te", "S", "Pt", "Te"], "cell": [[12.863096, 0.0, 0.0], [6.431547, 11.13977, 0.0], [0.0, 0.0, 22.697061]], "positions": [[11.380886, 8.856011, 7.001369], [9.894141, 10.28175, 8.228657], [9.400006, 8.281935, 9.453179], [14.843824, 7.995285, 7.000881], [13.358689, 9.424505, 8.225296], [12.865621, 7.425987, 9.454445], [5.441573, 7.140207, 7.002086], [16.821219, 8.568711, 8.228984], [16.321626, 6.565993, 9.452788], [8.905673, 6.287065, 7.001235], [7.420244, 7.713197, 8.228475], [6.918219, 5.711921, 9.44385], [12.36736, 5.428545, 7.000709], [10.884817, 6.856291, 8.226987], [10.386923, 4.862817, 9.448559], [2.965708, 4.568672, 7.000484], [14.346728, 5.998556, 8.227289], [13.851537, 3.999494, 9.453343], [6.43046, 3.713459, 7.0], [4.945575, 5.141088, 8.223901], [4.450552, 3.135267, 9.441637], [9.895331, 2.858149, 7.000702], [8.410571, 4.286573, 8.221826], [7.916815, 2.28841, 9.435385], [13.355242, 1.99929, 7.003062], [11.874126, 3.428601, 8.227472], [11.380773, 1.434432, 9.450453], [3.956081, 1.141148, 7.001328], [2.472267, 2.569288, 8.226643], [1.980799, 0.568366, 9.453522], [7.422927, 0.284292, 7.000306], [5.936852, 1.712717, 8.220876], [11.881225, 10.84929, 9.445189], [17.317055, 10.566878, 7.003421], [9.401628, 0.857126, 8.224184], [15.341016, 9.999016, 9.448231], [7.915739, 9.712207, 7.004478], [6.8e-05, -0.000495, 8.229681], [5.935124, 9.140447, 9.455271], [15.315619, 7.59727, 15.696911], [16.388649, 9.453401, 14.467979], [14.239543, 9.448713, 12.995367], [12.102756, 5.739627, 15.697061], [13.172981, 7.595213, 14.46948], [11.031945, 7.5953, 12.9918], [12.102409, 2.02656, 15.695729], [13.175029, 3.884212, 14.468993], [11.033344, 3.879712, 12.996006], [8.88598, 7.596265, 15.695553], [9.956829, 9.452322, 14.467495], [7.814835, 9.453539, 12.990199], [8.887173, 3.882991, 15.696367], [9.958613, 5.73927, 14.469443], [7.821098, 5.739468, 12.999115], [8.885088, 0.168935, 15.69575], [9.959754, 2.025299, 14.470811], [7.812402, 2.023649, 13.007561], [5.669995, 5.741921, 15.695805], [6.742199, 7.597323, 14.467231], [4.598397, 7.597116, 12.992598], [5.668603, 2.027308, 15.696161], [6.74238, 3.885027, 14.472952], [4.597926, 3.89016, 13.001854], [12.099493, 9.451341, 15.696679], [6.739345, 0.168208, 14.471642], [4.592753, 0.173082, 12.998112], [2.453678, 3.885353, 15.69679], [3.524227, 5.742358, 14.469414], [14.244513, 5.74179, 12.990243], [2.453638, 0.170376, 15.69469], [3.525275, 2.026963, 14.469989], [1.38058, 2.031375, 12.992272], [5.669309, 9.453232, 15.694863], [0.309877, 0.169901, 14.46488], [11.026617, 0.165119, 12.993564]]}}, "notes_on_the_results": {"warnings": ["One barrier is too near zero for this method to settle the type of alignment."]}, "run_times": ["r²SCAN+rVV10 relaxation of a free sheet in VASP, on 9×9 k-points (3 atoms): 196 s on 16 vCPUs (Intel Xeon).", "r²SCAN and HSE06 bands of a free sheet in VASP, on 18×18 k-points (3 atoms): 285 s on 16 vCPUs (AMD EPYC).", "r²SCAN bands of a free sheet with spin–orbit coupling in VASP, on 36×36 k-points (3 atoms): 313 s on 16 vCPUs (AMD EPYC).", "r²SCAN+rVV10 relaxation of a free sheet in VASP, on 8×8 k-points (3 atoms): 341 s on 16 vCPUs (Intel Xeon).", "r²SCAN and HSE06 bands of a free sheet in VASP, on 12×12 k-points (3 atoms): 122 s on 16 vCPUs (AMD EPYC).", "r²SCAN bands of a free sheet with spin–orbit coupling in VASP, on 24×24 k-points (3 atoms): 206 s on 16 vCPUs (Intel Xeon).", "r²SCAN+rVV10 search for the stack's spacing in VASP, on 2×2 k-points (75 atoms): 1,338 s on 60 vCPUs (AMD EPYC).", "r²SCAN+rVV10 relaxation of the stack in VASP, on 2×2 k-points (75 atoms): 1,096 s on 60 vCPUs (Intel Xeon).", "r²SCAN+rVV10 energy and dipole of the stack in VASP, on 2×2 k-points (75 atoms): 655 s on 60 vCPUs (Intel Xeon).", "r²SCAN+rVV10 energy and dipole of the stack's lower sheet in VASP, on 2×2 k-points (39 atoms): 260 s on 60 vCPUs (AMD EPYC).", "r²SCAN+rVV10 energy and dipole of the stack's upper sheet in VASP, on 2×2 k-points (36 atoms): 318 s on 60 vCPUs (Intel Xeon)."]}